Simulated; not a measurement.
{"formula": "La2Mg16Sn", "space_group": "R3m", "property": "relaxed structure and formation energy", "method": {"name": "r²SCAN", "program": "dft", "known_error": "On alloys and other crystals with few anions or none in our tests, it missed measured formation enthalpies by 0.05 eV per atom and volumes by 1.5% on average. Its competing phases and elements may have used any of our builds. Put on one zero, their energies agreed within 0.13 meV per atom in nine of ten, but about one magnetic run in fifty ended in another state."}, "notes": ["A learned potential took the relaxation's first steps, and DFT finished it. No distortion of lower symmetry was looked for, except any that an order of spins or orbitals brings, so the crystal may be unstable against one.", "The values with spin–orbit coupling rest on a further run, with no atom moved. All the others leave it out.", "The hull is built from a list of measured and predicted phases of these elements, in the same method. Most of those were relaxed by a learned potential and then loosely by DFT, which in a few left the potential's cell as it was.", "The states at the Fermi level are averaged over about 0.1 eV.", "A label such as La1 counts that element's sites, in the structure's order.", "The formation energy is relative to double hcp La, hcp Mg and grey Sn.", "Our list of phases has no other structure of this formula, so none was compared.", "r²SCAN puts grey tin, the reference for Sn, about 0.1 eV per atom too far below white tin, the metal (against the real difference in Mehl et al., arXiv:2010.07168). So a metal's formation energy can be about 0.1 eV too high for each Sn atom, as our fit to measured intermetallics also finds, with a wide scatter. That changes its energy above the hull only where elemental Sn is a competing phase."], "structure": {"cell": {"a": 10.329, "c": 15.183}, "sites": [["La", "3a", 0, 0, 0], ["La", "3a", 0, 0, 0.3443], ["Mg", "3a", 0, 0, 0.5811], ["Mg", "9b", 0.1646, 0.8354, 0.1601], ["Mg", "9b", 0.1653, 0.8347, 0.5056], ["Mg", "9b", 0.1715, 0.8285, 0.8509], ["Mg", "18c", 0.0297, 0.3628, 0.3386], ["Sn", "3a", 0, 0, 0.7751]], "relaxed_in": "r²SCAN", "before_relaxation": {"source": "a calculated one from the Alexandria database", "space_group": "R3m", "cell": {"a": 10.35, "c": 15.211}, "sites": [["La", "3a", 0, 0, 0], ["La", "3a", 0, 0, 0.3449], ["Mg", "3a", 0, 0, 0.5796], ["Mg", "9b", 0.1647, 0.8353, 0.1602], ["Mg", "9b", 0.1657, 0.8343, 0.5058], ["Mg", "9b", 0.1727, 0.8273, 0.8512], ["Mg", "18c", 0.0279, 0.3608, 0.3389], ["Sn", "3a", 0, 0, 0.7748]]}}, "values": {"formation_energy_eV_per_atom": -0.128, "energy_above_hull_meV_per_atom": 31, "cohesive_energy_eV_per_atom": 2.15, "band_gap_eV": 0.0, "states_at_fermi_level_per_eV_per_atom": 0.31, "unenhanced_sommerfeld_coefficient_mJ_per_K2_per_mol_of_atoms": 0.74, "density_g_per_cm3": 2.79, "volume_Å3_per_atom": 24.61, "magnetic_order": "none", "formation_energy_with_spin_orbit_eV_per_atom": -0.128, "band_gap_with_spin_orbit_eV": 0.0, "states_at_fermi_level_with_spin_orbit_per_eV_per_atom": 0.31, "dimensions_of_bonding": 3, "is_polar": true, "nearest_neighbours_Å": {"Mg–Mg": 2.94, "Mg–Sn": 2.94, "La–Sn": 3.42, "La–Mg": 3.6}, "neighbours": {"La1": "1 Sn at 3.42 Å and 18 Mg at 3.61 to 4.03 Å", "La2": "19 Mg at 3.60 to 4.06 Å", "Mg1": "1 Sn at 2.94 Å, 12 Mg (3 at 3.17, 3 at 3.30 and 6 at 3.43 Å) and 1 La at 3.60 Å", "Mg2": "9 Mg at 2.94 to 3.30 Å and 3 La (1 at 3.77, 1 at 3.82 and 1 at 4.06 Å) [distorted icosahedron]", "Mg3": "9 Mg at 2.98 to 3.17 Å, 1 Sn at 3.16 Å and 2 La at 3.84 and 3.87 Å [icosahedron]", "Mg4": "8 Mg at 2.94 to 3.16 Å, 1 Sn at 3.28 Å and 3 La (1 at 3.78, 1 at 3.81 and 1 at 4.03 Å) [distorted icosahedron]", "Mg5": "9 Mg at 2.98 to 3.43 Å, 1 Sn at 3.51 Å and 2 La at 3.60 and 3.61 Å", "Sn": "13 Mg at 2.94 to 3.51 Å and 1 La at 3.42 Å"}, "lowest_mixture_of_other_formulas": [{"formula": "LaMg12", "space_group": "I4/mmm", "share_of_atoms": 0.684, "formation_energy_eV_per_atom": -0.069, "structure_is_from": "the Materials Project"}, {"formula": "LaMgSn", "space_group": "I4/mmm", "share_of_atoms": 0.158, "formation_energy_eV_per_atom": -0.706, "structure_is_by_analogy": true}, {"formula": "Mg", "share_of_atoms": 0.158}], "energy_above_that_mixture_meV_per_atom": 31}, "notes_on_the_results": {"notes": ["The relaxed crystal is itself among the listed phases, one from Alexandria.", "No lower state came from starting with parallel or opposed spins."]}, "run_times": {"relaxation_and_ground_state": ["The learned potential PET-MAD, first guess at the structure, which DFT may not use (19 atoms): 14 s on 4 vCPUs (AMD EPYC).", "r²SCAN single point, 4 runs (19 atoms): from 17 s (80 k-points, light settings) to 42 s (3×3×3 k-mesh, spin-polarised) on 4 vCPUs, summing to 1.7 min.", "r²SCAN single point, 7 runs: from 12 s (19 atoms, 80 k-points, spin-polarised, light settings) to 45 s (38 atoms, 64 k-points, spin-polarised, light settings) on 16 vCPUs (AMD EPYC), summing to 2.4 min.", "r²SCAN relaxation (19 atoms, 108 k-points, 4 steps): 10 s on 16 vCPUs (AMD EPYC).", "r²SCAN single point with band energies (19 atoms, 108 k-points, bands at 69 k-points): 21 s on 16 vCPUs (AMD EPYC).", "r²SCAN single point with density of states (19 atoms, 50 k-points, 400-point k-mesh for the density of states): 19 s on 16 vCPUs (AMD EPYC).", "r²SCAN+SOC single point with density of states (19 atoms, 50 k-points, 400-point k-mesh for the density of states): 45 s on 16 vCPUs (AMD EPYC).", "Together these used 71 vCPU-minutes."]}}